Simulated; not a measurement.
{"formula": "GdCu", "space_group": "Pm-3m", "property": "magnetic moments under pressure", "method": {"name": "r²SCAN, from cells of slightly less and more volume with the shape and atoms relaxed, at 0 K", "program": "dft", "known_error": "In our tests of r²SCAN on three strongly magnetic metals, the net moment's fall with pressure was within 12% of the measured one in two of them, but three times too small in YFe₂, and in 29 crystals whose d ln m/d ln V was 1 or more, another meta-GGA found no magnetic order in half, and typically differed by a factor of two in the rest."}, "notes": ["The remaining notes are on the crystal's structure and ground state.", "A real form can lie above another if it is made at high pressure or temperature. DFT can also misrank two forms, as r²SCAN puts rutile above anatase, and hcp Co above bcc.", "r²SCAN can choose the wrong magnetic order in a metal."], "caution": "The crystal's structure or ground state is in some doubt; see the notes after the results.", "structure": {"cell": {"a": 3.49}, "sites": [["Gd", "1a", 0, 0, 0], ["Cu", "1b", 0.5, 0.5, 0.5]], "relaxed_in": "r²SCAN", "starting_structure": "a measured one from the Crystallography Open Database"}, "values": {"log_moment_slope_with_log_volume": 0.06, "hydrostatic_bulk_modulus_GPa": 71.2}, "ground_state": {"method": "r²SCAN", "program": "dft", "energy_above_hull_meV_per_atom": 22, "magnetic_order": "antiferromagnetic"}, "notes_on_the_results": {"notes": ["With 2% less and more volume (steps of 0.02 in ln V), and the shape and atoms relaxed, in the same magnetic order, the pressure changes by +1.48 and −1.37 GPa, which is a bulk modulus of 71.2 GPa.", "The integral of the spin density's size, which is 3.78 μB per atom, changes by −0.12% when squeezed and by +0.12% when stretched, so d ln m/d ln V is 0.06.", "The remaining notes are on the crystal's structure and ground state.", "The crystal lies 22 meV per atom above another structure of this formula, one from our own calculations in space group Cmcm.", "In its magnetic order, a distortion strains the crystal by up to 0.3%, which is averaged out in the structure that is given."]}, "run_times": {"this_property": ["r²SCAN relaxation in a fixed cell, 5 runs (4 atoms, 2,560 k-points, spin-polarised, 1 step): 17 to 20 s each on 16 vCPUs (AMD EPYC), summing to 93 s."]}}